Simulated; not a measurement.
{"formula": "Ti2Pd2AlSb", "space_group": "I-42d", "property": "point defect", "of": {"defect": "C on Sb's site"}, "method": {"name": "DD-RSH-CAM supercell at one k-point, with the atoms held where r²SCAN left them after a search in PBEsol, and corrected for its size", "program": "Our DFT code for the hybrid's energies, with VASP 6.6.1 for the search and the defect's orbitals, our DFT code for the band gap and the permittivities, and pydefect 0.10.1 for the correction", "known_error": "Four deep acceptors' levels were 0.4 to 1.2 eV deeper than measured. Those checks against measurement, and any on this hybrid's levels in the notes, took its energies from VASP, and weren't repeated with our DFT code's, which are used here."}, "notes": ["Charges from +1 to −1 were calculated, in a supercell of 60 atoms whose images lie 11.4 Å apart. There, at one mean-value k-point, away from Γ, VASP relaxed nine defect structures with PBEsol, and then, with r²SCAN, the best at each charge that the defect held. A relaxation stops, often at its first step in the second functional, once it is predicted to gain under 4 meV more in the first or 8 meV in the second, and that gain is counted. One that runs out of steps may have up to 50 meV left. The size correction (after Kumagai and Oba) uses a static permittivity of 27 to 28 by axis.", "This method has missed carriers that trap themselves on low-spin Co in its oxides, so it may miss one on Pd here, and a level near a band edge may in truth be deeper.", "Only the nearest neighbours are listed, so longer bonds may be left out.", "The remaining notes are on the crystal's structure and ground state.", "In an intermetallic compound, boride, carbide or silicide of a transition metal, the gap in r²SCAN can be too wide as well as too narrow."], "caution": "Some of these results are doubtful; see the notes after them.", "values": {"host_band_gap_eV": 0.63, "stable_charges": [1, 0, -1], "transition_levels": [{"charges": "+1/0", "above_valence_band_eV": 0.08, "below_conduction_band_eV": 0.55}, {"charges": "0/-1", "above_valence_band_eV": 0.37, "below_conduction_band_eV": 0.26}]}, "structure": {"cell": {"a": 6.075, "c": 12.145}, "sites": [["Ti", "8c", 0, 0, 0.2448], ["Pd", "8d", 0.2383, 0.25, 0.125], ["Al", "4a", 0, 0, 0], ["Sb", "4b", 0, 0, 0.5]], "relaxed_in": "r²SCAN", "starting_structure": "a calculated one from the Open Quantum Materials Database"}, "ground_state": {"method": "r²SCAN", "program": "our DFT code", "energy_above_hull_meV_per_atom": 59, "magnetic_order": "none"}, "notes_on_the_results": {"notes": ["VASP then ran DD-RSH-CAM on three of the defect's structures and on the perfect cell, with the atoms held. Those are the states that were stable in r²SCAN or might become so, and the hybrid hasn't tested any other charge. The valence-band top is the perfect cell's highest level, moved by r²SCAN's step from its k-point to the true top, and the gap of 0.6 eV is DD-RSH-CAM's by our DFT code. These values leave out spin–orbit coupling, which narrows the ground state's gap by 0.03 eV. DD-RSH-CAM's share of exact exchange falls from 100% at short range to 5% at long range, which is the inverse of the crystal's electronic permittivity, and is half way between at 0.4 Å. Where a band edge is made of d levels whose shell isn't full, DD-RSH-CAM's gap can be far too wide: by 1 to 3 eV in the monoxides from MnO to NiO (Liu et al., 2020, J. Phys.: Condens. Matter 32, 015502). In our tests it is 0.7 eV too wide in TiO₂, whose shell is empty, and in LiCoO₂, whose cobalt has no moment, it is 6.5 eV where HSE06 gives 4.2. Our DFT code then ran each of VASP's DD-RSH-CAM supercells again, with its own PAW files, starting from VASP's spins, and sought no other spin. The hybrid's energies and forces, the potentials for its size corrections and the perfect cell's levels are all our DFT code's. VASP's runs give only the shapes and heights of the defect's orbitals, which decide whether a state counts, and the atoms' shares of the spin.", "As the Fermi level rises through the gap, the defect's charge goes from +1 to 0, then −1. (+1/0) lies 0.08 eV above the valence-band top and 0.55 eV below the conduction-band bottom. (0/−1) lies 0.37 eV above the valence-band top and 0.26 eV below the conduction-band bottom.", "Counting from the valence-band top, the study from r²SCAN's energies, in HSE06's gap of 0.9 eV, has (+1/−1) at 0.25 eV. That puts (+1/−1) 0.61 eV below HSE06's conduction-band bottom. Not all of that study's levels are settled.", "At a charge of −1, it has 4 Pd at 2.48 to 2.52 Å and 6 Ti at 2.87 to 3.02 Å, where Sb had 4 Pd at 2.67 Å and 6 Ti at 3.04 to 3.10 Å. At a charge of 0, with one unpaired electron and 59% of the atoms' spin on three Ti, it has 3 Pd at 2.30 to 2.43 Å and 3 Ti at 2.38 to 2.62 Å, where Sb had 4 Pd at 2.67 Å and 6 Ti at 3.04 to 3.10 Å (of which 3 Ti are now 3.55 to 3.61 Å away and 1 Pd is now 3.48 Å away), and lies 0.9 Å off the site. At a charge of +1, it has 3 Pd at 2.26 to 2.39 Å and 3 Ti at 2.41 to 2.59 Å, where Sb had 4 Pd at 2.67 Å and 6 Ti at 3.04 to 3.10 Å (of which 3 Ti are now 3.63 to 3.71 Å away and 1 Pd is now 3.53 Å away), and lies 0.9 Å off the site.", "The level (+1/0) lies so near the valence-band top that the charge +1 may not be stable."]}, "run_times": {"this_property": ["Our DFT code, r²SCAN DFPT permittivity and Born charges with their ground state (12 atoms, 200 k-points, further k-points of its own for the field's response): 51 s on 16 vCPUs (Intel Xeon).", "Our DFT code, RPA@r²SCAN dielectric matrix at one q-point with its ground state (12 atoms, 4 k-points, 935 empty bands, 150 eV screening cutoff): 14 s on 16 vCPUs (AMD EPYC).", "Our DFT code, DD-RSH-CAM single point (12 atoms, 75 k-points): 76 s on 16 vCPUs (Intel Xeon).", "Our DFT code, DD-RSH-CAM's screened stand-in single point with band energies (12 atoms, 75 k-points, bands at 2 k-points): 62 s on 16 vCPUs (AMD EPYC).", "Our DFT code, r²SCAN single point (12 atoms, 75 k-points): 6 s on 4 vCPUs (AMD EPYC).", "Our DFT code, HSE06 single point with band energies (12 atoms, 75 k-points, bands at 2 k-points): 3.9 min on 16 vCPUs (Intel Xeon).", "Our DFT code, r²SCAN single point with band energies (12 atoms, 75 k-points, bands at 4 k-points): 15 s on 4 vCPUs (Intel Xeon).", "Our DFT code, r²SCAN DFPT Γ-point phonons, permittivity and Born charges with their ground state (12 atoms, 200 k-points, further k-points of its own for the field's response): 2.5 min on 16 vCPUs (Intel Xeon).", "pydefect, finite-size charge corrections, 12 runs: 2 to 3 s each on 4 vCPUs, summing to 28 s.", "Our DFT code, DD-RSH-CAM single point of a supercell, 4 runs (60 atoms, 1 k-point): from 4.0 min to 32 min (spin-polarised) on 4 vCPUs (Intel Xeon), summing to 51 min.", "Its runs, timed or not, include those on the perfect crystal, and the semilocal search for the defect's structures."]}}